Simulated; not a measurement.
{"formula": "Ag2Se", "space_group": "P2_12_12_1", "property": "Bader charges", "method": {"name": "r²SCAN, with Bader's analysis of the density", "program": "our DFT code", "known_error": "In our tests on over 100 crystals, our DFT code's and VASP's mean charges of an element differed by 0.01 e in the median, and by about 0.3 e at most, in perchlorates, where our DFT code's match a calculation with all the electrons."}, "notes": ["A Bader charge is not an oxidation state: in a salt it's usually smaller, and in an alloy it also counts how the atoms share the space.", "Our own script averages the atoms' charges, and gives any maximum of the density on a bond between two like atoms of a non-metal or metalloid to those atoms.", "Electrons between the atoms, as in an electride, count as an atom's unless the density has a maximum there.", "The remaining notes are on the crystal's structure and ground state.", "r²SCAN puts Cu's and Ag's filled d levels too high, so such a compound's gap is typically 0.6 to 1.1 eV too narrow, and can close."], "values": {"mean_charges_e": {"Ag": 0.29, "Se": -0.58}, "mean_basin_volumes_Å3": {"Ag": 18.6, "Se": 23.2}}, "structure": {"cell": {"a": 4.441, "b": 7.067, "c": 7.691}, "sites": [["Ag", "4a", 0.0204, 0.2313, 0.3757], ["Ag", "4a", 0.1861, 0.6181, 0.5564], ["Se", "4a", 0.1209, 0.9931, 0.6618]], "relaxed_in": "r²SCAN", "starting_structure": "a measured one from the Crystallography Open Database"}, "ground_state": {"method": "r²SCAN", "program": "our DFT code", "energy_above_hull_meV_per_atom": 0, "magnetic_order": "none"}, "run_times": {"this_property": ["Our DFT code, r²SCAN single point with Bader charges (12 atoms, 400 k-points): 23 s on 16 vCPUs (AMD EPYC)."]}}